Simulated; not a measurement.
{"formula": "CsCu2H3", "space_group": "Cmcm", "property": "electric field gradients and quadrupole couplings", "method": {"name": "r²SCAN", "program": "dft", "known_error": "In our tests on 74 crystals, 83 quadrupole couplings of various elements lay typically 10% from the measured ones, and within 25% four times in five, though small ones can be far off."}, "notes": ["The gradients are for atoms at rest. Vzz is the tensor's principal value of largest size. A coupling is the size of eQVzz/h, for the isotope's tabulated quadrupole moment Q (Stone, IAEA, INDC(NDS)-0833, 2021). A site's number counts its element's sites in the structure's order.", "Our tests had no ²H.", "The remaining notes are on the crystal's structure and ground state.", "The gap in r²SCAN is typically 20 to 30% too narrow, by our tests."], "caution": "Some of these results are doubtful; see the notes after them.", "values": {"sites": {"Cs": {"Vzz_1e21_V_per_m2": 5.2, "asymmetry": 0.98, "isotope": "133Cs", "quadrupole_coupling_size_MHz": 0.431, "highest_NQR_line_MHz": 0.083}, "Cu": {"Vzz_1e21_V_per_m2": 7.48, "asymmetry": 0.96, "Vzz_axis": "at 82° to the line to its nearest atom, an H", "isotope": "63Cu", "quadrupole_coupling_size_MHz": 39.8, "highest_NQR_line_MHz": 22.7}, "H1": {"Vzz_1e21_V_per_m2": -0.26, "asymmetry": 0.17, "isotope": "2H", "quadrupole_coupling_size_MHz": 0.018, "highest_NQR_line_MHz": 0.014}, "H2": {"Vzz_1e21_V_per_m2": -0.56, "asymmetry": 0.02, "isotope": "2H", "quadrupole_coupling_size_MHz": 0.039, "highest_NQR_line_MHz": 0.029}}}, "structure": {"cell": {"a": 8.172, "b": 10.812, "c": 4.704}, "sites": [["Cs", "4c", 0, 0.1861, 0.25], ["Cu", "8e", 0.3496, 0, 0], ["H", "4c", 0, 0.5672, 0.25], ["H", "8g", 0.2434, 0.9255, 0.25]], "relaxed_in": "r²SCAN", "starting_structure": "a calculated one, made by putting other elements into a structure from the Materials Project or the Crystallography Open Database and relaxing it with the learned potential PET-OMat"}, "ground_state": {"method": "r²SCAN", "program": "dft", "energy_above_hull_meV_per_atom": 33, "magnetic_order": "none"}, "notes_on_the_results": {"notes": ["By Löwdin's projections, Cu's d orbitals hold 9.79 electrons, and dxy + dx²−y² − (dxz + dyz)/2 − dz² is −0.02, with z along the axis of Vzz. These counts move charge from anions to cations, so they compare only between sites with like neighbours, and to about 0.03 electron. A positive imbalance makes Vzz more positive, but uneven p orbitals, which aren't counted, often outweigh it.", "Where the asymmetry is near 1, Vzz's sign and axis say little."]}, "run_times": {"this_property": ["r²SCAN single point with electric field gradients (12 atoms, 192 k-points): 17 s on 4 vCPUs (Intel Xeon).", "r²SCAN single point (12 atoms, 192 k-points): 20 s on 4 vCPUs (Intel Xeon).", "Together these used 2.5 vCPU-minutes."]}}